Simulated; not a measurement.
{"series": "A film of a tetragonal (P4mm) perovskite-type crystal (001), 17 cation planes thick, ending in AO, at the polar bulk's lattice, between V(001) electrodes", "what_changes": "the film", "about": "These values are gathered from the members' own records, and the series may have further members that aren't given here. A pair of members is compared in the methods that have both. The methods disagree on it if two put it in opposite orders, each by more than any stated margin, and it's otherwise too close to tell if one is within that margin. Signs are counted likewise. A percentage is null where the mean size is within the margin. Agreement between methods doesn't show that they're right.", "quantities": [{"quantity": "the upward polarisation in the film's middle, as a share of the bulk's at the same strain, after relaxing from the upward state", "methods_and_checks": ["Each is a shorted, periodic stack at 0 K, relaxed in r²SCAN+rVV10 in VASP from one domain, with interfaces that the learned potential PET-MAD proposed. The other methods are single points on that structure. The electrodes are strained onto the film, by amounts and in cells that can differ between members. An alloy is one ordered arrangement. A stack with an electrode of pure Fe, Co or Ni has collinear spin, and any other has no spin, even if it's magnetic. The barriers' changes on switching also miss our mark. Eight are a mean of 0.7 eV (130%) from measured ones, which is worse than guessing no change. SrRuO₃'s screening length on BaTiO₃ is 2.1 and 3.4 times two measured ones. An electrode twice as thick moved two stacks' changes by 0.05 eV (14 and 10%). Faces of nearly the same energy can have very different barriers, and the search can miss a lower one. Between HfO₂, Hf₀.₅Zr₀.₅O₂ and ZrO₂ on one electrode, beyond the usual shift between those films, 30% of the barriers differed by over 0.25 eV (14% of their mean), and the worst by 2.5 eV, which can reverse the change on switching. So such a difference may come from the face that was found, and not from the film or electrode."], "members": [{"member": "BaTiO₃", "note": "Its cell has 16 Å², with an electrode strained by up to 6%. Polarised upwards: Its polar displacements reverse part of the way across, and point inwards on both sides, so its polarisation and field are only means over two opposed domains. It has doubts on a rough line-up. "}, {"member": "KNbO₃", "note": "Its cell has 16 Å², with an electrode strained by up to 6%. Polarised upwards: Its polar displacements reverse part of the way across, and point inwards on both sides, so its polarisation and field are only means over two opposed domains. It has doubts on the k-mesh and a rough line-up. ", "r²SCAN+rVV10": -0.01}, {"member": "PbTiO₃", "note": "Its cell has 15 Å², with an electrode strained by up to 8%. It has doubts on the k-mesh. ", "r²SCAN+rVV10": 1.04}, {"member": "PbZr₀.₅Ti₀.₅O₃", "note": "Its cell has 32 Å², with an electrode strained by up to 5%. It has no rotation axis, so its faces can slide as they relax. It has doubts on spin. ", "r²SCAN+rVV10": 0.98}]}, {"quantity": "the electron barrier at the top electrode, with the polarisation pointing towards it, with HSE06's band edges, in eV", "methods_and_checks": ["Each is a shorted, periodic stack at 0 K, relaxed in r²SCAN+rVV10 in VASP from one domain, with interfaces that the learned potential PET-MAD proposed. The other methods are single points on that structure. The electrodes are strained onto the film, by amounts and in cells that can differ between members. An alloy is one ordered arrangement. A stack with an electrode of pure Fe, Co or Ni has collinear spin, and any other has no spin, even if it's magnetic. A barrier is the distance from the Fermi level to the film's band edge, extrapolated to its outermost cations along the straight line of the electrostatic potential at its middle's atoms, whose slope is the field. In a polar (001) fluorite that line is fitted with a tail from each face, which falls to 31% a plane, so its field is the one that the middle would have without the faces' distortions. The values with HSE06's edges are r²SCAN+rVV10's, moved by HSE06's shift of the edge in the film's bulk, so for one bulk their changes are r²SCAN+rVV10's own. These ideal interfaces miss our marks against measured ones, which are rough, oxidised and full of defects. Our 52 barriers with HSE06's edges are a mean of 0.6 eV (28%) off, counting three that we couldn't calculate as wholly wrong, and their changes between electrodes 0.47 eV (94%), with 71% of signs right. In GaN the Fermi level always came out too near the valence band, by up to 1.2 eV. In our own tests, HSE06 in the whole stack differed from its edges alone by a mean of 0.15 eV, and by up to 0.7 (25%). An electrode twice as thick moved two stacks' barriers by up to 0.07 eV (3%), and Quantum ESPRESSO matched VASP's PBEsol barriers to a mean of 0.01 eV (under 1%). Faces of nearly the same energy can have very different barriers, and the search can miss a lower one. Between HfO₂, Hf₀.₅Zr₀.₅O₂ and ZrO₂ on one electrode, beyond the usual shift between those films, 30% of the barriers differed by over 0.25 eV (14% of their mean), and the worst by 2.5 eV, which can reverse the change on switching. So such a difference may come from the face that was found, and not from the film or electrode."], "members": [{"member": "PbTiO₃", "note": "Its cell has 15 Å², with an electrode strained by up to 8%. It has doubts on the k-mesh. ", "HSE06's edges on r²SCAN+rVV10's line-up": 0.61}, {"member": "PbZr₀.₅Ti₀.₅O₃", "note": "Its cell has 32 Å², with an electrode strained by up to 5%. It has no rotation axis, so its faces can slide as they relax. It has doubts on spin. ", "HSE06's edges on r²SCAN+rVV10's line-up": 0.89}]}, {"quantity": "the electron barrier at the top electrode, with the polarisation pointing towards it, in eV", "methods_and_checks": ["Each is a shorted, periodic stack at 0 K, relaxed in r²SCAN+rVV10 in VASP from one domain, with interfaces that the learned potential PET-MAD proposed. The other methods are single points on that structure. The electrodes are strained onto the film, by amounts and in cells that can differ between members. An alloy is one ordered arrangement. A stack with an electrode of pure Fe, Co or Ni has collinear spin, and any other has no spin, even if it's magnetic. A barrier is the distance from the Fermi level to the film's band edge, extrapolated to its outermost cations along the straight line of the electrostatic potential at its middle's atoms, whose slope is the field. In a polar (001) fluorite that line is fitted with a tail from each face, which falls to 31% a plane, so its field is the one that the middle would have without the faces' distortions. These ideal interfaces miss our marks against measured ones, which are rough, oxidised and full of defects. Our 52 barriers with HSE06's edges are a mean of 0.6 eV (28%) off, counting three that we couldn't calculate as wholly wrong, and their changes between electrodes 0.47 eV (94%), with 71% of signs right. In GaN the Fermi level always came out too near the valence band, by up to 1.2 eV. In our own tests, HSE06 in the whole stack differed from its edges alone by a mean of 0.15 eV, and by up to 0.7 (25%). An electrode twice as thick moved two stacks' barriers by up to 0.07 eV (3%), and Quantum ESPRESSO matched VASP's PBEsol barriers to a mean of 0.01 eV (under 1%). Faces of nearly the same energy can have very different barriers, and the search can miss a lower one. Between HfO₂, Hf₀.₅Zr₀.₅O₂ and ZrO₂ on one electrode, beyond the usual shift between those films, 30% of the barriers differed by over 0.25 eV (14% of their mean), and the worst by 2.5 eV, which can reverse the change on switching. So such a difference may come from the face that was found, and not from the film or electrode."], "members": [{"member": "PbTiO₃", "note": "Its cell has 15 Å², with an electrode strained by up to 8%. It has doubts on the k-mesh. ", "r²SCAN+rVV10": 0.09, "RPBE": 0.05}, {"member": "PbZr₀.₅Ti₀.₅O₃", "note": "Its cell has 32 Å², with an electrode strained by up to 5%. It has no rotation axis, so its faces can slide as they relax. It has doubts on spin. ", "r²SCAN+rVV10": 0.58, "PBEsol": 0.42, "LDA": 0.36, "RPBE": 0.42}]}, {"quantity": "the electron barrier at the top electrode, with the polarisation pointing away from it, with HSE06's band edges, in eV", "methods_and_checks": ["Each is a shorted, periodic stack at 0 K, relaxed in r²SCAN+rVV10 in VASP from one domain, with interfaces that the learned potential PET-MAD proposed. The other methods are single points on that structure. The electrodes are strained onto the film, by amounts and in cells that can differ between members. An alloy is one ordered arrangement. A stack with an electrode of pure Fe, Co or Ni has collinear spin, and any other has no spin, even if it's magnetic. A barrier is the distance from the Fermi level to the film's band edge, extrapolated to its outermost cations along the straight line of the electrostatic potential at its middle's atoms, whose slope is the field. In a polar (001) fluorite that line is fitted with a tail from each face, which falls to 31% a plane, so its field is the one that the middle would have without the faces' distortions. The values with HSE06's edges are r²SCAN+rVV10's, moved by HSE06's shift of the edge in the film's bulk, so for one bulk their changes are r²SCAN+rVV10's own. These ideal interfaces miss our marks against measured ones, which are rough, oxidised and full of defects. Our 52 barriers with HSE06's edges are a mean of 0.6 eV (28%) off, counting three that we couldn't calculate as wholly wrong, and their changes between electrodes 0.47 eV (94%), with 71% of signs right. In GaN the Fermi level always came out too near the valence band, by up to 1.2 eV. In our own tests, HSE06 in the whole stack differed from its edges alone by a mean of 0.15 eV, and by up to 0.7 (25%). An electrode twice as thick moved two stacks' barriers by up to 0.07 eV (3%), and Quantum ESPRESSO matched VASP's PBEsol barriers to a mean of 0.01 eV (under 1%). Faces of nearly the same energy can have very different barriers, and the search can miss a lower one. Between HfO₂, Hf₀.₅Zr₀.₅O₂ and ZrO₂ on one electrode, beyond the usual shift between those films, 30% of the barriers differed by over 0.25 eV (14% of their mean), and the worst by 2.5 eV, which can reverse the change on switching. So such a difference may come from the face that was found, and not from the film or electrode."]}, {"quantity": "the electron barrier at the top electrode, with the polarisation pointing away from it, in eV", "methods_and_checks": ["Each is a shorted, periodic stack at 0 K, relaxed in r²SCAN+rVV10 in VASP from one domain, with interfaces that the learned potential PET-MAD proposed. The other methods are single points on that structure. The electrodes are strained onto the film, by amounts and in cells that can differ between members. An alloy is one ordered arrangement. A stack with an electrode of pure Fe, Co or Ni has collinear spin, and any other has no spin, even if it's magnetic. A barrier is the distance from the Fermi level to the film's band edge, extrapolated to its outermost cations along the straight line of the electrostatic potential at its middle's atoms, whose slope is the field. In a polar (001) fluorite that line is fitted with a tail from each face, which falls to 31% a plane, so its field is the one that the middle would have without the faces' distortions. These ideal interfaces miss our marks against measured ones, which are rough, oxidised and full of defects. Our 52 barriers with HSE06's edges are a mean of 0.6 eV (28%) off, counting three that we couldn't calculate as wholly wrong, and their changes between electrodes 0.47 eV (94%), with 71% of signs right. In GaN the Fermi level always came out too near the valence band, by up to 1.2 eV. In our own tests, HSE06 in the whole stack differed from its edges alone by a mean of 0.15 eV, and by up to 0.7 (25%). An electrode twice as thick moved two stacks' barriers by up to 0.07 eV (3%), and Quantum ESPRESSO matched VASP's PBEsol barriers to a mean of 0.01 eV (under 1%). Faces of nearly the same energy can have very different barriers, and the search can miss a lower one. Between HfO₂, Hf₀.₅Zr₀.₅O₂ and ZrO₂ on one electrode, beyond the usual shift between those films, 30% of the barriers differed by over 0.25 eV (14% of their mean), and the worst by 2.5 eV, which can reverse the change on switching. So such a difference may come from the face that was found, and not from the film or electrode."], "members": [{"member": "PbTiO₃", "note": "Its cell has 15 Å², with an electrode strained by up to 8%. It has doubts on the k-mesh. ", "r²SCAN+rVV10": -0.01, "PBEsol": 0.01, "LDA": 0.0, "RPBE": 0.01}, {"member": "PbZr₀.₅Ti₀.₅O₃", "note": "Its cell has 32 Å², with an electrode strained by up to 5%. It has no rotation axis, so its faces can slide as they relax. It has doubts on spin. ", "r²SCAN+rVV10": 0.95, "PBEsol": 0.74, "LDA": 0.68, "RPBE": 0.78}], "agreement": {"margin": 0.05, "all methods": {"on_each_member's_sign": {"agree": 1, "disagree": 0, "too_close_to_tell": 1}, "on_each_pair's_order": {"agree": 1, "disagree": 0}}, "PBEsol against r²SCAN+rVV10": {"on_each_member's_sign": {"agree": 1, "disagree": 0, "too_close_to_tell": 1}, "on_each_pair's_order": {"agree": 1, "disagree": 0}, "mean_difference": -0.095, "mean_absolute_difference_as_percent_of_the_mean_size": 24.0, "mean_absolute_difference_in_changes_between_members_as_percent_of_their_mean_size": 24.0}, "LDA against r²SCAN+rVV10": {"on_each_member's_sign": {"agree": 1, "disagree": 0, "too_close_to_tell": 1}, "on_each_pair's_order": {"agree": 1, "disagree": 0}, "mean_difference": -0.13, "mean_absolute_difference_as_percent_of_the_mean_size": 29.2, "mean_absolute_difference_in_changes_between_members_as_percent_of_their_mean_size": 29.2}, "RPBE against r²SCAN+rVV10": {"on_each_member's_sign": {"agree": 1, "disagree": 0, "too_close_to_tell": 1}, "on_each_pair's_order": {"agree": 1, "disagree": 0}, "mean_difference": -0.075, "mean_absolute_difference_as_percent_of_the_mean_size": 19.8, "mean_absolute_difference_in_changes_between_members_as_percent_of_their_mean_size": 19.8}}}, {"quantity": "the top electrode's electron barrier with the polarisation pointing away from it, less that with it pointing towards it, in eV", "methods_and_checks": ["Each is a shorted, periodic stack at 0 K, relaxed in r²SCAN+rVV10 in VASP from one domain, with interfaces that the learned potential PET-MAD proposed. The other methods are single points on that structure. The electrodes are strained onto the film, by amounts and in cells that can differ between members. An alloy is one ordered arrangement. A stack with an electrode of pure Fe, Co or Ni has collinear spin, and any other has no spin, even if it's magnetic. A barrier is the distance from the Fermi level to the film's band edge, extrapolated to its outermost cations along the straight line of the electrostatic potential at its middle's atoms, whose slope is the field. In a polar (001) fluorite that line is fitted with a tail from each face, which falls to 31% a plane, so its field is the one that the middle would have without the faces' distortions. A cubic electrode on a perovskite starts from one registry in both polarities, and otherwise each polarity has its own lowest interfaces. A change in their bonding can outweigh the imperfect screening, and reverse the sign. The barriers' changes on switching also miss our mark. Eight are a mean of 0.7 eV (130%) from measured ones, which is worse than guessing no change. SrRuO₃'s screening length on BaTiO₃ is 2.1 and 3.4 times two measured ones. An electrode twice as thick moved two stacks' changes by 0.05 eV (14 and 10%). Faces of nearly the same energy can have very different barriers, and the search can miss a lower one. Between HfO₂, Hf₀.₅Zr₀.₅O₂ and ZrO₂ on one electrode, beyond the usual shift between those films, 30% of the barriers differed by over 0.25 eV (14% of their mean), and the worst by 2.5 eV, which can reverse the change on switching. So such a difference may come from the face that was found, and not from the film or electrode."], "members": [{"member": "PbTiO₃", "note": "Its cell has 15 Å², with an electrode strained by up to 8%. It has doubts on the k-mesh. "}, {"member": "PbZr₀.₅Ti₀.₅O₃", "note": "Its cell has 32 Å², with an electrode strained by up to 5%. It has no rotation axis, so its faces can slide as they relax. It has doubts on spin. ", "r²SCAN+rVV10": 0.36, "PBEsol": 0.33, "LDA": 0.32, "RPBE": 0.35}]}, {"quantity": "the top electrode's effective screening length, in Å", "methods_and_checks": ["Each is a shorted, periodic stack at 0 K, relaxed in r²SCAN+rVV10 in VASP from one domain, with interfaces that the learned potential PET-MAD proposed. The other methods are single points on that structure. The electrodes are strained onto the film, by amounts and in cells that can differ between members. An alloy is one ordered arrangement. A stack with an electrode of pure Fe, Co or Ni has collinear spin, and any other has no spin, even if it's magnetic. A barrier is the distance from the Fermi level to the film's band edge, extrapolated to its outermost cations along the straight line of the electrostatic potential at its middle's atoms, whose slope is the field. In a polar (001) fluorite that line is fitted with a tail from each face, which falls to 31% a plane, so its field is the one that the middle would have without the faces' distortions. The effective screening length is ε₀ times the barrier's change on switching, over the displacement field's. A cubic electrode on a perovskite starts from one registry in both polarities, and otherwise each polarity has its own lowest interfaces. A change in their bonding can outweigh the imperfect screening, and reverse the sign. The barriers' changes on switching also miss our mark. Eight are a mean of 0.7 eV (130%) from measured ones, which is worse than guessing no change. SrRuO₃'s screening length on BaTiO₃ is 2.1 and 3.4 times two measured ones. An electrode twice as thick moved two stacks' changes by 0.05 eV (14 and 10%). Faces of nearly the same energy can have very different barriers, and the search can miss a lower one. Between HfO₂, Hf₀.₅Zr₀.₅O₂ and ZrO₂ on one electrode, beyond the usual shift between those films, 30% of the barriers differed by over 0.25 eV (14% of their mean), and the worst by 2.5 eV, which can reverse the change on switching. So such a difference may come from the face that was found, and not from the film or electrode."], "members": [{"member": "PbTiO₃", "note": "Its cell has 15 Å², with an electrode strained by up to 8%. It has doubts on the k-mesh. "}, {"member": "PbZr₀.₅Ti₀.₅O₃", "note": "Its cell has 32 Å², with an electrode strained by up to 5%. It has no rotation axis, so its faces can slide as they relax. It has doubts on spin. "}]}, {"quantity": "the field along the polarisation, in MV/cm", "methods_and_checks": ["Each is a shorted, periodic stack at 0 K, relaxed in r²SCAN+rVV10 in VASP from one domain, with interfaces that the learned potential PET-MAD proposed. The other methods are single points on that structure. The electrodes are strained onto the film, by amounts and in cells that can differ between members. An alloy is one ordered arrangement. A stack with an electrode of pure Fe, Co or Ni has collinear spin, and any other has no spin, even if it's magnetic. A barrier is the distance from the Fermi level to the film's band edge, extrapolated to its outermost cations along the straight line of the electrostatic potential at its middle's atoms, whose slope is the field. In a polar (001) fluorite that line is fitted with a tail from each face, which falls to 31% a plane, so its field is the one that the middle would have without the faces' distortions. A cubic electrode on a perovskite starts from one registry in both polarities, and otherwise each polarity has its own lowest interfaces. A change in their bonding can outweigh the imperfect screening, and reverse the sign. The barriers' changes on switching also miss our mark. Eight are a mean of 0.7 eV (130%) from measured ones, which is worse than guessing no change. SrRuO₃'s screening length on BaTiO₃ is 2.1 and 3.4 times two measured ones. An electrode twice as thick moved two stacks' changes by 0.05 eV (14 and 10%). Faces of nearly the same energy can have very different barriers, and the search can miss a lower one. Between HfO₂, Hf₀.₅Zr₀.₅O₂ and ZrO₂ on one electrode, beyond the usual shift between those films, 30% of the barriers differed by over 0.25 eV (14% of their mean), and the worst by 2.5 eV, which can reverse the change on switching. So such a difference may come from the face that was found, and not from the film or electrode."], "members": [{"member": "PbTiO₃", "note": "Its cell has 15 Å², with an electrode strained by up to 8%. It has doubts on the k-mesh. "}, {"member": "PbZr₀.₅Ti₀.₅O₃", "note": "Its cell has 32 Å², with an electrode strained by up to 5%. It has no rotation axis, so its faces can slide as they relax. It has doubts on spin. ", "r²SCAN+rVV10": -1.07, "PBEsol": -0.96, "LDA": -0.93, "RPBE": -1.03}]}]}